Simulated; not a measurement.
{"formula": "K4AgCl6", "space_group": "P4/mnc", "property": "effective masses", "method": {"name": "r²SCAN+rVV10 without spin–orbit coupling or phonons, as the bare bands' conductivity masses, averaged over each edge's carriers at 300 K", "program": "The DFT code and BoltzTraP2 26.3.1", "known_error": "We have no test on magnets, whose masses depend strongly on the functional."}, "notes": ["A carrier's mass is the harmonic mean over directions.", "The distance to the next band is the least at one k-point, among the states within 0.1 eV of the edge.", "The moments are held in their order, which a real crystal may have lost at 300 K. Another order, even of nearly the same energy, can halve or double a heavy mass.", "Values are capped at 50 mₑ. A heavier mass is only rough, and the interpolation's noise can make it far too light.", "The remaining notes are on the crystal's structure and ground state.", "Without a U, the gap in r²SCAN+rVV10 of a compound with moments on an open d shell can be several times too narrow.", "r²SCAN+rVV10 can choose the wrong magnetic order, or give one to a crystal that really has none."], "caution": "Some of these results are doubtful; see the notes after them.", "values": {"electron_mass_mₑ": 1.8, "electron_masses_by_direction_mₑ": {"in the ab plane": "over 50", "along c": 0.62}, "electron_density_of_states_mass_mₑ": 5.6, "effective_density_of_conduction_states_at_300_K_per_cm3": 3.3e+20, "conduction_bottom_at": "Γ", "distance_to_the_next_conduction_band_of_its_spin_eV": 4.43, "hole_mass_mₑ": 2.4, "hole_masses_by_direction_mₑ": {"in the ab plane": 27, "along c": 0.86}, "hole_density_of_states_mass_mₑ": 6.4, "effective_density_of_valence_states_at_300_K_per_cm3": 4e+20, "valence_top_at": "R", "distance_to_the_next_valence_band_of_its_spin_eV": 0.17}, "structure": {"cell": {"a": 8.326, "c": 8.408}, "sites": [["K", "8g", 0.1573, 0.6573, 0.25], ["Ag", "2a", 0, 0, 0], ["Cl", "4e", 0, 0, 0.2864], ["Cl", "8h", 0.1168, 0.3137, 0]], "relaxed_in": "r²SCAN+rVV10", "starting_structure": "a calculated one from the Alexandria database"}, "ground_state": {"method": "r²SCAN+rVV10", "program": "dft", "energy_above_hull_meV_per_atom": 22, "magnetic_order": "antiferromagnetic"}, "notes_on_the_results": {"notes": ["Electrons, whose edge lies at Γ: 70 mₑ in the ab plane and 0.62 along c, with a harmonic mean of 1.84. Their density-of-states mass, with all bands and valleys, is 5.60 mₑ. At the edge's own wavevector, the next band of its spin lies 4.43 eV higher. Among the states within 0.1 eV of the edge, that vertical distance is no smaller.", "HSE06 puts the valence top at A, so the holes' masses may differ from these.", "The gap of these bands, 0.30 eV, is well under HSE06's, 1.17, so their edges may be other states than the real ones, or have other shapes."]}, "run_times": {"this_property": ["r²SCAN+rVV10 single point with band energies, 5 runs (22 atoms, 5×5×5 k-mesh, spin-polarised): from 32 s (bands at 178 k-points) to 2.6 min (bands at 320 k-points) on 16 vCPUs, summing to 7.9 min.", "BoltzTraP2, band interpolation and Boltzmann transport (22 atoms, 8 bands, 403 irreducible k-points): 3 s on 4 vCPUs (AMD EPYC).", "Together these used 2.1 vCPU-hours."]}}